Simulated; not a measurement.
{"formula": "La10Ge3P3", "space_group": "P-62m", "property": "electric field gradients and quadrupole couplings", "method": {"name": "r²SCAN", "program": "dft", "known_error": "In our tests on 74 crystals, 83 quadrupole couplings of various elements lay typically 10% from the measured ones, and within 25% four times in five, though small ones can be far off."}, "notes": ["The gradients are for atoms at rest. Vzz is the tensor's principal value of largest size. A coupling is the size of eQVzz/h, for the isotope's tabulated quadrupole moment Q (Stone, IAEA, INDC(NDS)-0833, 2021). A site's number counts its element's sites in the structure's order."], "caution": "Some of these results are doubtful; see the notes after them.", "values": {"sites": {"La1": {"Vzz_1e21_V_per_m2": -11.4, "asymmetry": 0.41, "Vzz_axis": "at right angles to c (towards a neighbouring Ge)", "isotope": "139La", "quadrupole_coupling_size_MHz": 56.8, "highest_NQR_line_MHz": 12.0}, "La2": {"Vzz_1e21_V_per_m2": -12.2, "asymmetry": 0.28, "Vzz_axis": "at right angles to c (towards a neighbouring P)", "isotope": "139La", "quadrupole_coupling_size_MHz": 60.6, "highest_NQR_line_MHz": 12.9}, "La3": {"Vzz_1e21_V_per_m2": 12.1, "asymmetry": 0.0, "Vzz_axis": "along c (towards a neighbouring La)", "isotope": "139La", "quadrupole_coupling_size_MHz": 60.5, "highest_NQR_line_MHz": 13.0}, "Ge": {"Vzz_1e21_V_per_m2": 4.74, "asymmetry": 0.11, "isotope": "73Ge", "quadrupole_coupling_size_MHz": 22.4, "highest_NQR_line_MHz": 3.74}, "P": {"Vzz_1e21_V_per_m2": 2.28, "asymmetry": 0.72}}}, "structure": {"cell": {"a": 8.965, "c": 6.634}, "sites": [["La", "3f", 0.2574, 0, 0], ["La", "3g", 0.7496, 0, 0.5], ["La", "4h", "1/3", "2/3", 0.2669], ["Ge", "3f", 0.6151, 0, 0], ["P", "3g", 0.3791, 0, 0.5]], "relaxed_in": "r²SCAN", "starting_structure": "a calculated one from the Alexandria database"}, "ground_state": {"method": "r²SCAN", "program": "dft", "energy_above_hull_meV_per_atom": 99, "magnetic_order": "none", "kind_of_order_is_decided_in_this_method": false}, "notes_on_the_results": {"notes": ["At Ge and P, a coarser mesh of k-points may change the gradient by up to a quarter, or by 0.04 × 10²¹ V/m² where it is small.", "The remaining notes are on the crystal's structure and ground state.", "The magnetic order is undecided, since the lowest states are too close to rank with confidence."]}, "run_times": {"this_property": ["r²SCAN single point with electric field gradients, 2 runs (16 atoms): 19 s (288 k-points) and 23 s (490 k-points) on 16 vCPUs (AMD EPYC)."]}}